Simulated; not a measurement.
{"formula": "Ba3V2O8", "space_group": "R-3m", "property": "core-level shift in X-ray photoemission", "of": {"line": "Ba 3d", "reference": "barium, in space group 229"}, "method": {"name": "r²SCAN without spin–orbit coupling, with a core electron taken out of one atom in a supercell of 52 atoms, and the valence electrons relaxed (ΔSCF). Our own script subtracts the reference crystal's result", "program": "VASP 6.6.1, with our DFT code and pydefect 0.10.1 for a charged supercell's images", "known_error": "In our tests on 16 lines of oxides with a gap, 11 shifts were 0.4 to 1.5 eV above the measured ones, by 1.1 on average, and the others, which were Ti's and those of the narrow-gap Bi₂O₂Se, were up to 0.8 below them."}, "notes": ["The hole leaves the supercell charged. The screening part includes a correction of +0.60 eV for its periodic images, with the electrons' permittivity of 3.7 that our DFT code gives in r²SCAN.", "Counted from the valence band's top, as the known error's measurements of such crystals are too, a shift tells as much of that top as of the atom's charge. Counted from the Fermi level, as most spectra are, the line would lie higher by up to that top's real distance from the conduction band. The top is r²SCAN's, whose error differs between kinds of state, so a small shift between two crystals with unlike tops may be the functional's.", "The sites of Ba are numbered as the structure lists them, and a value without a site is the mean over its atoms.", "A positive shift is a higher binding energy than the reference's. The initial-state part is from the level's depth in the ground state, and the screening part is positive where the hole is screened less well than in the reference. Satellites, vibrations and surfaces are left out.", "The level's depth is from the crystal's own cell, and the screening part from two runs of the supercell with the same settings, with the hole and without. There the hole's atom is a species of its own, and the others may have softer PAW files.", "The reference was calculated at its measured structure.", "The remaining notes are on the crystal's structure and ground state.", "In our tests on thirteen oxides of pentavalent V, the gap in r²SCAN was from 13% narrower than the measured one to 30% wider, and more often wider."], "structure": {"cell": {"a": 5.79, "c": 21.344}, "sites": [["Ba", "3a", 0, 0, 0], ["Ba", "6c", 0, 0, 0.2051], ["V", "6c", 0, 0, 0.4072], ["O", "6c", 0, 0, 0.3276], ["O", "18h", 0.161, 0.839, 0.5657]], "relaxed_in": "r²SCAN", "starting_structure": "a measured one from the Crystallography Open Database"}, "values": {"binding_energy_from_the_valence_band_top_eV": 777.81, "binding_energy_shift_eV": -2.69, "initial_state_part_eV": -4.72, "screening_part_eV": 2.04, "binding_energy_from_the_valence_band_top_by_site_eV": {"Ba1": 777.77, "Ba2": 777.84}, "binding_energy_shift_by_site_eV": {"Ba1": -2.73, "Ba2": -2.66}, "initial_state_part_by_site_eV": {"Ba1": -4.84, "Ba2": -4.66}, "screening_part_by_site_eV": {"Ba1": 2.1, "Ba2": 2.0}, "counted_from": "the valence band's top", "reference_counted_from": "the Fermi level"}, "ground_state": {"method": "r²SCAN", "program": "our DFT code", "energy_above_hull_meV_per_atom": 0, "magnetic_order": "none"}, "run_times": {"this_property": ["Our DFT code, r²SCAN DFPT permittivity and Born charges with their ground state (13 atoms, 4×4×4 k-mesh, 4×4×4 k-mesh for the density and further k-points of its own for the field's response): 6 s on 16 vCPUs (AMD EPYC).", "pydefect, image-charge correction: 2 s on 4 vCPUs (Intel Xeon).", "Its runs, timed or not, include those on its reference."]}}